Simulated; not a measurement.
{"fragment": "Mo", "formula": "Mo", "covered_by": "O*, 18 in the cell, or 16.2 a nm²", "face": "Mo(321)", "about": "Part of a network of reactions for the thermal atomic layer deposition of Mo on itself. The slab was cut from the crystal at rev-vdW-DF2's lattice (a = 3.149 Å), and is 8.2 Å thick, with its lowest 45% of atoms held. It has narrow (110) terraces, between close-packed steps. In rev-vdW-DF2's tests of this slab with Cl, CO and an adatom, a finer k-mesh than the energies' moved an energy of adsorption by up to 0.02 eV (0.9%), a wider cell (where the site was the same) by 0.010 eV (0.5%), and more held layers by 0.007 eV (0.4%), where the percentages are of those energies' mean size.", "method": "Plane-wave PAW DFT in our DFT code. rev-vdW-DF2 made the structures and vibrations, from starts that learned potentials proposed, and r²SCAN+rVV10, optB88-vdW and RPBE are single points on those structures. optB88-vdW is close kin to rev-vdW-DF2, so their agreement shows little. RPBE has no dispersion, so it binds large fragments too weakly, to the slab and to each other. A star marks what is adsorbed. Energies are electronic, with no zero-point energy unless they say so. PET-MAD ran with D3 dispersion. The slab is Mo66, with its lowest 30 atoms held, in a cell of 1.11 nm² by 25 Å, with a dipole correction. Its k-mesh is 2×2 shifted for structures and 3×3 for energies, which are extrapolated from a Gaussian smearing of 0.2 eV. Each energy had a search for lower electronic states. rev-vdW-DF2's also tested for a magnet, and the other methods have spin only where it found one. In a bond or a structure the slab's atoms are marked (s) and the layer's (l), and z is from the slab's highest atom under the layer alone. Atoms count as bonded within 1.22 times the sum of their covalent radii plus 0.1 Å, and hollows of different stacking aren't told apart. Wavenumbers are with the slab held still, so by the reduced mass the stretch of a bond to one of its atoms is too low, by up to about half where that atom is much the lighter. The layer is held still too, so the stretch of a heavy atom's bond to one of its light atoms can be several times too low. The layer's copies are spectators, and whatever the equation names is added to them. Every structure has that same count, which stay whole on the slab but are arranged anew, and its energy is taken against the layer alone, as its own search arranged it, which needn't be the lowest way. What is added can squeeze the spectators into the rest of a small cell, which can cost more than on a wide face at this coverage. Only a metal atom that is added, bare or in a complex, may bond to spectators, and not if one of its ligands is their like. Any other bond to one counts as another species, and so as another step. Whether such a layer would form, or last at a process's temperature, isn't tested here.", "the_layer_alone_in_rev-vdW-DF2": {"copies_by_their_bonds": {"O to 2 Mo": 6, "O to 3 Mo": 6, "O to 4 Mo": 6}}, "known_errors": ["Against 9 binding energies of H, O and small molecules on Ru, Rh and Ir, derived from measurements, the mean absolute error was 0.33 eV (29% of the mean size) in rev-vdW-DF2, 0.49 (43%) in r²SCAN+rVV10, 0.33 (29%) in optB88-vdW and 0.29 (25%) in RPBE. In rev-vdW-DF2, all of them were too strong. RPBE's error is mostly that of NH₃ and two alkanes, which it binds too weakly or not at all. In rev-vdW-DF2, 7 differences between them of over 0.2 eV (0.61 on average) were 25% off, and 100% had the right sign. So rev-vdW-DF2 missed our pass mark (0.2 eV and 25%, with differences under 50% off and 85% right in sign). Trends between faces are barely tested. No measured case had a halogen, a precursor or a large ligand, or was on Mo or a compound.", "That check is of clean faces. Among spectators only two values were checked, water's binding among O on Ru and CO's barrier to burning among O on Rh (with 0.44 of a layer, against the measured 0.5), and the mean absolute error was 0.18 eV (20% of the mean size) in rev-vdW-DF2, 0.33 (37%) in r²SCAN+rVV10, 0.18 (21%) in optB88-vdW and 0.27 (30%) in RPBE. These are too few for a pass.", "A lower arrangement may exist. A fragment that is no step's reactant has seldom had such a start.", "Of 161 random states and tops on covered faces, a search twice as long from another seed found one lower by over 0.1 eV for 29 (18%), by 1.12 eV at most, and only a higher one for 25. It found one for 1 of the 2 that had none.", "In 14 random cases with no spin in the narrower cells, VASP's r²SCAN+rVV10 gave the saddles' heights over their two ends within 0.008 eV of this program's on average (1.0% of their mean size), and 0.04 eV at worst."], "search": "The learned potential PET-MAD relaxed 62 starts, and then 32 changes to the lowest. Some were set aside, as two spectators came within bonding distance (21 starts); a spectator rose out of contact with the slab (7 starts); one of the slab's atoms left its site (3 starts). Another learned potential relaxed the lowest again. DFT relaxed 5 of the proposed structures.", "reaction": "Mo(solid) → Mo*", "its_energy_eV": {"covered": {"rev-vdW-DF2": 1.22, "r²SCAN+rVV10": 1.06, "optB88-vdW": 1.06, "RPBE": 1.25, "range": "0.19 eV, 17% of their mean size (0.16 eV without RPBE)", "signs": "agree"}, "clean": {"rev-vdW-DF2": 0.53, "r²SCAN+rVV10": 0.58, "optB88-vdW": 0.5, "RPBE": 0.5}}, "rise_from_the_clean_face_eV": {"rev-vdW-DF2": 0.69, "r²SCAN+rVV10": 0.48, "optB88-vdW": 0.56, "RPBE": 0.76, "range": "0.28 eV, 45% of their mean size (0.21 eV without RPBE)", "signs": "agree"}, "in_rev-vdW-DF2": {"bonded": "Mo to 4 Mo; Mo to a spectator's O (×3)", "bonded_on_the_clean_face": "Mo to 6 Mo", "bonds_to_the_slab_Å": {"Mo1–Mo(s)": [2.37, 2.99, 3.08, 3.42]}, "bader_charge_e": 1.64, "work_function_eV": {"the_layer_alone": 7.2, "with_it": 5.91}, "moment_of_the_cell_μB": 0.42, "wavenumbers_cm-1": "207 220 330", "to_the_nearest_spectators_Å": ["Mo1–O(l) 1.82", "Mo1–O(l) 1.91", "Mo1–O(l) 1.94"], "structure_Å": "Mo1 0.00 0.00 1.66; Mo(s) -1.83 0.12 -0.82; Mo(s) -0.01 -1.72 -0.79; Mo(s) -1.07 2.77 -0.04; Mo(s) 1.09 1.02 -0.19; O(l) -1.23 -1.11 0.90; O(l) 0.07 1.90 1.47; O(l) 1.93 0.04 1.50"}, "run_times": ["a search for a fragment's layers with the learned potential PET-MAD (92 atoms): 1,956 s on 16 vCPUs (AMD EPYC).", "anneals by molecular dynamics, and relaxations with a learned potential, and not DFT (84 atoms): 116 s on one shared H100.", "relaxations with a learned potential, and not DFT, 2 runs (84 to 85 atoms): 2 to 7 s each on one shared H100.", "rev-vdW-DF2 relaxation of a slab in our DFT code, 8 runs (84 to 85 atoms): 88 to 550 s each on 16 vCPUs (AMD EPYC, Intel Xeon).", "rev-vdW-DF2 single point on a slab in our DFT code, with a search for lower electronic states, 3 runs (84 to 85 atoms): 29 to 707 s each on 16 vCPUs (AMD EPYC, Intel Xeon).", "a search for a fragment's poses with the learned potential PET-MAD (67 atoms): 94 s on 16 vCPUs (AMD EPYC).", "a search for a fragment's poses among spectators with the learned potential PET-MAD (85 atoms): 355 s on 16 vCPUs (AMD EPYC).", "r²SCAN+rVV10 single point on a slab in our DFT code, with a search for lower electronic states, 2 runs (84 to 85 atoms): 271 to 4,227 s each on 16 vCPUs (AMD EPYC).", "optB88-vdW single point on a slab in our DFT code, with a search for lower electronic states, 2 runs (84 to 85 atoms): 98 to 407 s each on 16 vCPUs (AMD EPYC).", "RPBE single point on a slab in our DFT code, with a search for lower electronic states, 2 runs (84 to 85 atoms): 89 to 351 s each on 16 vCPUs (AMD EPYC).", "rev-vdW-DF2 force constants of an adsorbate by finite differences in our DFT code (85 atoms): 345 s on 16 vCPUs (Intel Xeon)."]}